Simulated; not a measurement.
{"formula": "Cd2SnSiAs4", "space_group": "I-4", "property": "point defect", "of": {"defect": "O on As's site"}, "method": {"name": "HSE06 supercell at one k-point, with the atoms held where r²SCAN+rVV10 left them after a search in PBEsol, and corrected for its size", "program": "VASP 6.6.1, with our DFT code for the band gap and the permittivities, our DFT code for the step to the valence-band top, and pydefect 0.10.1 for the correction", "known_error": "Twenty donors' levels were 0.13 eV from measured ones on average, but the eight deeper than 0.1 eV were 0.3 off and the worst 1.2. Any check of this hybrid's levels against measurement, here or in the notes, used r²SCAN's step from the supercell's highest filled level to the valence-band top. None was repeated with the hybrid's own step, which is used here. That step is calculated in our DFT code, and is taken to be the same in VASP."}, "notes": ["Charges from +1 to −3 were calculated, in a supercell of 48 atoms whose images lie 11.1 Å apart. There, at one mean-value k-point, away from Γ, VASP relaxed 17 defect structures with PBEsol, and then, with r²SCAN+rVV10, the best at each charge that the defect held. A relaxation stops, often at its first step in the second functional, once it is predicted to gain under 4 meV more in the first or 8 meV in the second, and that gain is counted. One that runs out of steps may have up to 50 meV left. The size correction (after Kumagai and Oba) uses a static permittivity of 15.1 to 15.3 by axis.", "Only the nearest neighbours are listed, so longer bonds may be left out."], "caution": "The crystal's structure or ground state is in some doubt; see the notes after the results.", "values": {"host_band_gap_eV": 0.91, "stable_charges": [1, -1], "transition_levels": [{"charges": "+1/-1", "above_valence_band_eV": 0.6, "below_conduction_band_eV": 0.32}]}, "structure": {"cell": {"a": 6, "c": 11.447}, "sites": [["Cd", "2a", 0, 0, 0], ["Cd", "2c", 0, 0.5, 0.25], ["Sn", "2b", 0, 0, 0.5], ["Si", "2d", 0, 0.5, 0.75], ["As", "8g", 0.2279, 0.2697, 0.6333]], "relaxed_in": "r²SCAN+rVV10", "starting_structure": "a calculated one, made by putting other elements into a structure from the Materials Project or the Crystallography Open Database and relaxing it with the learned potential PET-OMat"}, "ground_state": {"method": "r²SCAN+rVV10", "program": "our DFT code", "energy_above_hull_meV_per_atom": 2, "magnetic_order": "none"}, "notes_on_the_results": {"notes": ["VASP then ran HSE06 on four of the defect's structures and on the perfect cell, with the atoms held. Those are the states that were stable in r²SCAN or might become so, and the hybrid hasn't tested any other charge. The valence-band top is the perfect cell's highest level, moved by HSE06's own step from its k-point to the true top, and the gap of 0.9 eV is HSE06's by our DFT code. These values leave out spin–orbit coupling, which narrows the ground state's gap by 0.07 eV. The step from the perfect cell's highest filled level to the valence-band top is 0.31 eV, by two HSE06 runs in our DFT code on r²SCAN+rVV10's structures: the perfect supercell at its one k-point, and the crystal's own cell on a k-mesh. Having only one k-point shifts that level, usually downwards through the exact exchange, and counting the step from it cancels that error.", "As the Fermi level rises through the gap, the defect's charge goes from +1 to −1. (+1/−1) lies 0.60 eV above the valence-band top and 0.32 eV below the conduction-band bottom. It takes more than one electron at once (negative U), and there the charge 0 lies 0.12 eV higher.", "Counting from the valence-band top, the study from r²SCAN+rVV10's energies, in the same gap, has (+1/−1) at 0.46 eV.", "At a charge of +1, it has 1 Si at 1.68 Å, 1 Sn at 2.19 Å and 1 Cd at 2.81 Å, where As had 1 Si at 2.36 Å, 1 Sn at 2.61 Å and 2 Cd at 2.63 to 2.66 Å (of which 1 Cd is now 3.71 Å away), and lies 0.7 Å off the site. At a charge of −1, it has 1 Si at 1.63 Å and 2 Cd at 2.31 to 2.42 Å, where As had 1 Si at 2.36 Å, 1 Sn at 2.61 Å and 2 Cd at 2.63 to 2.66 Å (of which 1 Sn is now 2.99 Å away), and lies 0.8 Å off the site.", "The remaining notes are on the crystal's structure and ground state.", "At its size, the gap in r²SCAN+rVV10 is typically 20 to 40% too narrow, by our tests, and can be under half the real one."]}, "run_times": {"this_property": ["Our DFT code, r²SCAN single point, 2 runs (8 atoms): 10 s (4×4×4 k-mesh) and 17 s (200 k-points) on 4 vCPUs (AMD EPYC).", "Our DFT code, r²SCAN single point with band energies, 3 runs (8 atoms, 5×5×5 k-mesh): from 9 s (bands at 4 k-points) to 34 s (bands at 97 k-points) on 4 vCPUs (AMD EPYC), summing to 54 s.", "Our DFT code, HSE06 single point with band energies (8 atoms, 75 k-points, bands at 3 k-points): 76 s on 16 vCPUs (AMD EPYC).", "Our DFT code, r²SCAN DFPT Γ-point phonons, permittivity and Born charges with their ground state (8 atoms, 200 k-points, further k-points of its own for the field's response): 2.5 min on 16 vCPUs (AMD EPYC).", "pydefect, finite-size charge corrections, 23 runs: 2 to 4 s each on 4 vCPUs, summing to 57 s.", "Our DFT code, HSE06 single point of the perfect supercell for the step to the valence-band top (48 atoms, 1 k-point): 33 s on 16 vCPUs (Intel Xeon).", "Our DFT code, HSE06 single point with band edges for the step to the valence-band top (8 atoms, 125 k-points): 9 s on 16 vCPUs (Intel Xeon).", "Its runs, timed or not, include those on the perfect crystal, and the semilocal search for the defect's structures."]}}